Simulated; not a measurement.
{"formula": "Zn7Ga4Al", "space_group": "P-3m1", "property": "electric field gradients and quadrupole couplings", "method": {"name": "r²SCAN", "program": "dft", "known_error": "In our tests on 74 crystals, 83 quadrupole couplings of various elements lay typically 10% from the measured ones, and within 25% four times in five, though small ones can be far off."}, "notes": ["The gradients are for atoms at rest. Vzz is the tensor's principal value of largest size. A coupling is the size of eQVzz/h, for the isotope's tabulated quadrupole moment Q (Stone, IAEA, INDC(NDS)-0833, 2021). A site's number counts its element's sites in the structure's order."], "caution": "Some of these results are doubtful; see the notes after them.", "values": {"sites": {"Zn1": {"Vzz_1e21_V_per_m2": -1.55, "asymmetry": 0.0, "isotope": "67Zn", "quadrupole_coupling_size_MHz": 4.57, "highest_NQR_line_MHz": 1.37}, "Zn2": {"Vzz_1e21_V_per_m2": -2.03, "asymmetry": 0.0, "isotope": "67Zn", "quadrupole_coupling_size_MHz": 5.98, "highest_NQR_line_MHz": 1.79}, "Zn3": {"Vzz_1e21_V_per_m2": -2.07, "asymmetry": 0.0, "isotope": "67Zn", "quadrupole_coupling_size_MHz": 6.11, "highest_NQR_line_MHz": 1.83}, "Zn4": {"Vzz_1e21_V_per_m2": -2.3, "asymmetry": 0.0, "isotope": "67Zn", "quadrupole_coupling_size_MHz": 6.78, "highest_NQR_line_MHz": 2.03}, "Ga1": {"Vzz_1e21_V_per_m2": -3.47, "asymmetry": 0.0, "isotope": "69Ga", "quadrupole_coupling_size_MHz": 14.4, "highest_NQR_line_MHz": 7.18}, "Ga2": {"Vzz_1e21_V_per_m2": -3.79, "asymmetry": 0.0, "isotope": "69Ga", "quadrupole_coupling_size_MHz": 15.7, "highest_NQR_line_MHz": 7.84}, "Al": {"Vzz_1e21_V_per_m2": -0.45, "asymmetry": 0.0, "Vzz_axis": "along c", "isotope": "27Al", "quadrupole_coupling_size_MHz": 1.6, "highest_NQR_line_MHz": 0.479}}}, "structure": {"cell": {"a": 2.885, "c": 25.829}, "sites": [["Zn", "1a", 0, 0, 0], ["Zn", "2c", 0, 0, 0.2479], ["Zn", "2d", "1/3", "2/3", 0.1684], ["Zn", "2d", "1/3", "2/3", 0.4167], ["Ga", "2d", "1/3", "2/3", 0.6678], ["Ga", "2d", "1/3", "2/3", 0.9158], ["Al", "1b", 0, 0, 0.5]], "relaxed_in": "r²SCAN", "starting_structure": "a calculated one from the Alexandria database"}, "ground_state": {"method": "r²SCAN", "program": "dft", "energy_above_hull_meV_per_atom": 71, "magnetic_order": "none"}, "notes_on_the_results": {"notes": ["At Al, a coarser mesh of k-points changes the gradient by 18%.", "By Löwdin's projections, Al's p orbital along the axis of Vzz holds 1.10 electrons, and the two across it 0.77 each on average. These counts move charge from anions to cations, so they compare only between sites with like neighbours, and to about 0.03 electron. In our tests such counts followed large changes of a gradient, but not always those of about 10%.", "At Zn1, Zn2, Zn3, Zn4, Ga1 and Ga2, a coarser mesh of k-points may change the gradient by up to a quarter, or by 0.04 × 10²¹ V/m² where it is small."]}, "run_times": {"this_property": ["r²SCAN single point with electric field gradients (12 atoms, 1,152 k-points): 14 s on 16 vCPUs (AMD EPYC).", "r²SCAN single point with electric field gradients (12 atoms, 578 k-points): 21 s on 4 vCPUs (AMD EPYC).", "r²SCAN single point (12 atoms, 648 k-points): 34 s on 4 vCPUs (AMD EPYC).", "Together these used 7.4 vCPU-minutes."]}}